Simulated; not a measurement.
{"formula": "Mg14CrZn", "space_group": "P-6m2", "property": "magnetic ground state among collinear orders", "method": {"name": "r²SCAN", "program": "dft", "known_error": "On metals of V to Ni other than oxides and halides in our tests, it told rightly whether a magnet has a net moment or is an antiferromagnet in 82 of 96, made strong magnets' net moments 14% too large on average, and gave moments to 13 of 22 that have no magnetic order. Its competing phases and elements may have used any of our builds. Put on one zero, their energies agreed within 0.13 meV per atom in nine of ten, but about one magnetic run in fifty ended in another state."}, "notes": ["The moments are spins alone, and a site's is that within a sphere whose radius is about 0.4 of its atom's shortest bond.", "A label such as Mg2 counts that element's sites, in the structure's order.", "r²SCAN puts the magnetic metals Cr, Fe and Co too low in energy beside many of their compounds, so one that has been made can seem unstable, most of all where that element is among its competing phases.", "Plain r²SCAN's moments in the antiferromagnetic metals that we tested were about right where the measured ones are large, but 1 to 2 μB too high where those are about 2 μB or less. Plain r²SCAN also gives moments, small or large, to many metals that have no magnetic order."], "caution": "Some of these results are doubtful; see the notes after them.", "values": {"magnetic_order": "antiferromagnetic", "kind_of_order_is_decided_in_this_method": true, "net_moment_μB_per_formula_unit": 0.0, "site_moments_μB": {"Mg2": 0.0, "Cr": [4.1, -4.1]}, "list_of_orders": [{"order": "the ground state's order (spins opposed in 2/3 of the Cr–Cr pairs at 6.28 Å and all at 10.00 Å)", "energy_meV_per_magnetic_atom": -47}, {"order": "spins opposed in 2/3 of the Cr–Cr pairs at 6.28 Å and none at 10.00 Å", "energy_meV_per_magnetic_atom": -44}, {"order": "parallel spins", "energy_meV_per_magnetic_atom": 0}, {"order": "spins opposed in none of the Cr–Cr pairs at 6.28 Å and all at 10.00 Å", "energy_meV_per_magnetic_atom": 47}]}, "structure": {"cell": {"a": 6.26, "c": 10.064}, "sites": [["Mg", "2g", 0, 0, 0.2492], ["Mg", "3j", 0.8327, 0.1673, 0], ["Mg", "3k", 0.8344, 0.1656, 0.5], ["Mg", "6n", 0.4961, 0.5039, 0.252], ["Cr", "1c", "1/3", "2/3", 0], ["Zn", "1d", "1/3", "2/3", 0.5]], "relaxed_in": "r²SCAN", "starting_structure": "a calculated one from the Alexandria database"}, "ground_state": {"method": "r²SCAN", "program": "dft", "energy_above_hull_meV_per_atom": 50}, "notes_on_the_results": {"notes": ["By their coarse meshes of k-points, the list's energies can be several meV off.", "Spins are opposed in 2/3 of the Cr–Cr pairs at 6.26 Å. The spins form alternating (101) layers, 4.8 Å apart. With its spins parallel, the net moment is 4.40 μB per formula unit, which counts the spin outside the spheres too.", "This is the lowest state found from four collinear starts. The list's distances and energies, per Cr, are from rougher runs with fewer k-points, on the structure to which parallel spins first relaxed. With the two compared states relaxed and with the full k-points, this state lies 45 meV per Cr below parallel spins.", "Parallel spins gain 10.7 meV per Cr in another structure, to which an opposed order led, and the comparison allows for that.", "In its magnetic order, a distortion strains the crystal by up to 0.2%, which is averaged out in the structure that is given."]}}